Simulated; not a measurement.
{"formula": "Ag2Pb2US6", "space_group": "C2/m", "property": "refractive index and optical absorption", "method": {"name": "r²SCAN+rVV10 by independent particles, moved to HSE06's gap, without excitons, local fields, phonons or spin–orbit coupling", "program": "dft", "known_error": "In our tests on 54 crystals with direct gaps over 1.2 eV, it missed the refractive index measured below the gap by 3% on average, while Abbe numbers were about a quarter too high, and absorption near the edge was often only half the measured."}, "notes": ["The onsets share the error of HSE06's gap. In our three tests on gaps that end in an empty f level, HSE06 without spin–orbit coupling lay 0 to 1.1 eV above the measured optical gap.", "Coordinates of k are in the reciprocal axes of the conventional cell.", "The remaining notes are on the crystal's structure and ground state.", "r²SCAN+rVV10 puts Cu's and Ag's filled d levels too high, so such a compound's gap is typically 0.6 to 1.1 eV too narrow, and can close.", "With spin–orbit coupling a gap in r²SCAN+rVV10 is usually too narrow, so it needn't be nearer the real one than the gap without."], "caution": "Some of these results are doubtful; see the notes after them.", "structure": {"cell": {"a": 7.272, "b": 12.449, "c": 6.294, "beta": 103.79}, "sites": [["Ag", "4g", 0, 0.1227, 0], ["Pb", "4h", 0, 0.3276, 0.5], ["U", "2c", 0, 0, 0.5], ["S", "4i", 0.2492, 0, 0.2747], ["S", "8j", 0.2005, 0.1508, 0.736]], "relaxed_in": "r²SCAN+rVV10", "starting_structure": "a calculated one from the Alexandria database"}, "values": {"refractive_index_at_long_wavelengths": 2.87, "electronic_permittivity": 8.25, "refractive_index_at_589_nm": 3.44, "refractive_index_at_589_nm_by_polarisation": {"at 31° from c": 3.24, "along b": 3.5, "at 17° from a": 3.57}, "birefringence_at_long_wavelengths": 0.245, "birefringence_at_589_nm": 0.335, "abbe_number": null, "onset_of_direct_absorption_at_1_per_μm_eV": 1.9, "onset_above_band_gap_eV": 0.2, "onset_of_direct_absorption_at_10_per_μm_eV": 2.31, "direct_absorption_at_589_nm_per_μm": 4.5, "efficiency_of_an_ideal_solar_cell_0.5_μm_thick_by_direct_absorption_percent": 22.9}, "ground_state": {"method": "r²SCAN+rVV10", "program": "dft", "energy_above_hull_meV_per_atom": 37, "magnetic_order": "none"}, "notes_on_the_results": {"notes": ["Every transition is moved up by 1.06 eV, which makes the least direct gap 1.74 eV, as in HSE06. The band gap in HSE06 is 1.69 eV, and without phonons nothing is absorbed between the two.", "The transition across r²SCAN+rVV10's least direct gap, at a point near k = (0.56, 0.04, −0.58), is forbidden or nearly so: its Kane energy 2|p|²/m is under 0.01 eV. The first transition at that point whose mean Kane energy is 1 eV or more lies 2.07 eV higher.", "Some polarisation reaches 1 per μm at 1.86 eV, and at 1.99 eV all of them do, a spread of 0.13 eV. The first polarisation lies at 23° from c and the last nearly perpendicular to the bc plane, 72° apart.", "Up to 9 eV, the mean ε₂, smoothed by 0.1 eV, has peaks of 7.8 at 3.0 eV and 11 at 5.5 eV.", "Light of 589 nm lies above the direct gap, so the index there is the real part of a complex one, which we haven't tested and which can change fast with the wavelength. The mean index doesn't rise from 656 nm to 486, where it is 3.35 and 3.30, so it has no Abbe number.", "Sunlight (AM1.5G) offers 22.7 mA/cm² above the band gap of 1.69 eV, of which a film 500 nm thick on a mirror, with no reflection at its front, absorbs 17.9. With only the radiative loss of a perfect absorber with that gap, a film's efficiency would be 22.9%. That is as uncertain as the absorption near the edge.", "The shift exceeds the gap that it corrects, so the strength of the absorption near the edge is uncertain. With an empty 5f shell, the real absorption can begin far under HSE06's gap. UO₃'s begins about 1 eV under it (Wei et al., Chem. Sci. 16, 6744, 2025), and uranyl salts absorb from 2.5 eV (Skrodzki et al., Sci. Rep. 8, 11629, 2018), though our HSE06 gives UO₂F₂ a gap of 5.0 eV. If p, d or f levels of Pb and uranium form a band edge, spin–orbit coupling mixes them, which can brighten a weak or forbidden transition, though not one that parity forbids, and can shrink the spread between polarisations. r²SCAN+rVV10 misplaces the f levels of uranium, so the transitions from or to them are unreliable.", "Spin–orbit coupling, which is left out, narrows the least direct gap by 0.27 eV, and may move the onsets by as much. The absorption at 589 nm could then be much stronger."]}, "run_times": {"this_property": ["HSE06 single point with band energies (11 atoms, 75 k-points, bands at 8 k-points): 4.8 min on 16 vCPUs (AMD EPYC).", "r²SCAN+rVV10 single point with independent-particle optics (11 atoms, 150 k-points, 121 bands, k·p interpolation between the k-points): 25 s on 16 vCPUs (AMD EPYC).", "r²SCAN+rVV10 single point with independent-particle optics (11 atoms, 150 k-points, 1 k-point for the optics, 29 empty bands): 19 s on 16 vCPUs (AMD EPYC).", "Together these used 88 vCPU-minutes."]}}